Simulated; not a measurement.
{"formula": "ZnSiAs1.5P0.5", "space_group": "I-42d", "property": "random alloy", "of": {"alloy": "ZnSi(As1-xPx)2", "x": 0.25}, "method": {"name": "r²SCAN on a special quasirandom cell of 128 atoms, at 0 K and without the entropy of mixing; the gap is HSE06's without spin–orbit coupling, self-consistent on one k-point, plus what a dense mesh adds in the end members, and with degenerate band edges averaged", "program": "The DFT code, and icet 4.0 for the arrangement", "known_error": "In our tests on 14 alloys of tetrahedral semiconductors, the gap (with spin–orbit coupling, where that was calculated) was on average 0.2 eV narrower than the measured one (mostly at low temperature); outside the nitrides the bowing was on average 0.1 eV off, and usually too small; and six alloys' interaction parameters lay on average 0.03 eV from those fitted to phase diagrams, usually above."}, "notes": ["A point with no name holds a band edge of an end member, and in the alloy may lie on a valley's slope.", "The distances are means over each shared site's 4 nearest atoms.", "The formation energy is relative to hcp Zn, diamond Si, black As (not its usual form) and black P (measured enthalpies usually start from red P or else from white P, which lies higher).", "Coordinates of k are in the reciprocal axes of the conventional cell."], "caution": "Some of these results are doubtful; see the notes after them.", "values": {"band_gap_eV": 1.76, "band_gap_with_spin_orbit_eV": 1.71, "gap_type": "direct", "valence_top_at": "Γ", "conduction_bottom_at": "Γ", "gaps_to_the_conduction_edge_at_other_points_eV": {"near k = (0.07, 0, 1)": 1.95, "zone-boundary point k = (0.5, 0.5, 0)": 2.17}, "bowing_at_this_x_eV": 0.34, "end_members_gaps_in_this_structure_eV": {"ZnSiAs2": 1.77, "ZnSiP2": 1.98}, "mixing_energy_meV_per_atom": 5.2, "interaction_parameter_eV_per_shared_site": 0.055, "formation_energy_eV_per_atom": -0.305, "density_g_per_cm3": 4.42, "volume_Å3_per_atom": 20.79, "volume_above_vegards_law_percent": -0.1, "mean_nearest_neighbour_distances_Å": {"Zn–As": 2.44, "Zn–P": 2.38, "Si–As": 2.36, "Si–P": 2.28}}, "structure": {"cell": {"a": 5.547, "c": 10.811}, "sites": [["Zn", "4a", 0, 0, 0], ["Si", "4b", 0, 0, 0.5], [{"As": 0.75, "P": 0.25}, "8d", 0.2638, 0.25, 0.125]], "relaxed_in": "r²SCAN", "starting_structure": "one between the relaxed ZnSiAs2 and ZnSiP2, both begun in the structure of ZnSiAs2, which is a calculated one from the Materials Project"}, "ground_state": {"method": "r²SCAN", "program": "dft", "energy_above_hull_meV_per_atom": 5}, "notes_on_the_results": {"notes": ["The gap with spin–orbit coupling is HSE06's, less the 0.05 eV that the coupling takes from r²SCAN's gap in this cell.", "The structure is the supercell's average, in ZnSiAs2's symmetry, and the atoms lie up to 0.11 Å from its sites. A learned potential took the relaxation's first steps, and DFT finished it.", "Another structure of this formula, one from the Materials Project in space group C2, lies 2 meV per atom below the crystal, which counts as a tie, and has nearly the same volume."]}, "run_times": {"this_property": ["r²SCAN single point, 2 runs (8 atoms): 17 s (75 k-points, spin-polarised) and 21 s (245 k-points) on 4 vCPUs (Intel Xeon).", "r²SCAN relaxation (8 atoms, 75 k-points, 5 steps): 6 s on 4 vCPUs (AMD EPYC 9R45).", "r²SCAN single point with band energies, 2 runs (8 atoms, 75 k-points): 6 s (bands at 38 k-points) and 6 s (bands at 21 k-points) on 4 vCPUs.", "The learned potential PET-MAD, first guess at the structure, which DFT may not use (8 atoms): 13 s on 4 vCPUs (AMD EPYC).", "r²SCAN single point, 4 runs (8 atoms): from 7 s (245 k-points) to 14 s (128 k-points) on 4 vCPUs (AMD EPYC), summing to 38 s.", "r²SCAN relaxation (8 atoms, 75 k-points, 4 steps): 7 s on 4 vCPUs (AMD EPYC).", "r²SCAN relaxation (128 atoms, 2×2×2 k-mesh, 4 steps): 2.1 min on 16 vCPUs (AMD EPYC).", "r²SCAN single point with band energies, 4 runs (8 atoms): from 5 s (75 k-points, bands at 11 k-points) to 9 s (75 k-points, bands at 61 k-points) on 4 vCPUs (AMD EPYC), summing to 25 s.", "r²SCAN single point with band energies (128 atoms, 1 k-point, bands at 10 k-points): 2.4 min on 16 vCPUs (AMD EPYC).", "The learned potential PET-MAD, relaxations of the shaken end members, with the choice of their supercell (128 atoms): 89 s on 4 vCPUs (AMD EPYC).", "HSE06 single point with band energies, 4 runs (8 atoms, bands at 4 k-points): from 12 s (75 k-points) to 27 s (5×5×5 k-mesh) on 16 vCPUs (AMD EPYC), summing to 71 s.", "icet and the learned potential PET-MAD, search for a special quasirandom structure, and its relaxation to start DFT from (128 atoms): 60 s on 4 vCPUs (AMD EPYC).", "r²SCAN+SOC single point with band energies, 2 runs (8 atoms, 16 k-points, bands at 4 k-points): 10 to 15 s each on 4 vCPUs (AMD EPYC).", "r²SCAN+SOC single point with band energies (128 atoms, 1 k-point, bands at 1 k-point): 3.1 min on 16 vCPUs (AMD EPYC).", "HSE06 single point with unfolded bands (128 atoms, 1 k-point, bands at 4 k-points): 62 min on 32 vCPUs (AMD EPYC).", "Together these used 36 vCPU-hours.", "Its runs, timed or not, include those on its pure end members."]}}